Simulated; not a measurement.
{"formula": "BaCrO4", "space_group": "Pnma", "property": "relaxed structure and ground state", "method": {"name": "revPBE", "program": "dft", "in_general": "The crystal is relaxed with density functional theory in a plane-wave PAW code, using revPBE, a GGA functional, with spin. DFT starts from a learned potential's guess (PET-MAD or PET-OMat) where that lies near the starting structure, and from the starting structure too where the guess goes far. A few collinear magnetic orders are tried wherever a moment survives, and the relaxation keeps the starting symmetry unless such an order lowers it. All this is at 0 K, for perfectly ordered crystals, without zero-point energy, spin–orbit coupling, a Hubbard U or long-range dispersion forces."}, "values": {"volume_Å3_per_atom": 16.87, "density_g_per_cm3": 4.16, "formation_energy_eV_per_atom": -2.328, "band_gap_eV": 2.89, "least_direct_gap_eV": 2.92, "magnetic_order": "none"}, "structure": {"cell": {"a": 9.207, "b": 5.843, "c": 7.527}, "sites": [["Ba", "4c", 0.1824, 0.25, 0.1556], ["Cr", "4c", 0.0566, 0.25, 0.6878], ["O", "4c", 0.1808, 0.25, 0.5297], ["O", "4c", 0.3914, 0.25, 0.8951], ["O", "8d", 0.0781, 0.0172, 0.8141]], "relaxed_in": "revPBE", "starting_structure": "a calculated one from the Materials Project", "before_relaxation": {"space_group": "Pnma", "cell": {"a": 9.153, "b": 5.537, "c": 7.364}, "sites": [["Ba", "4c", 0.1839, 0.25, 0.1549], ["Cr", "4c", 0.0573, 0.25, 0.6943], ["O", "4c", 0.1804, 0.25, 0.5324], ["O", "4c", 0.3895, 0.25, 0.8832], ["O", "8d", 0.0817, 0.0083, 0.8226]]}}, "notes_on_the_results": {"notes": ["Relaxed BaCrO₄: space group Pnma, 24 atoms in the primitive cell, 16.87 Å³ per atom, 4.16 g/cm³", "Neighbours: Ba has 10 O at 2.75 to 3.32 Å [2 more O at 3.50 Å]. Cr has 4 O (1 at 1.64, 1 at 1.65 and 2 at 1.67 Å) [CrO₄ tetrahedron]. O1 has 1 Cr at 1.65 Å and 3 Ba (1 at 2.82 and 2 at 3.32 Å). O2 has 1 Cr at 1.64 Å and 1 Ba at 2.75 Å. O3 has 1 Cr at 1.67 Å and 3 Ba (1 at 2.87, 1 at 2.95 and 1 at 3.06 Å). The shortest Ba–Cr distance is 3.71 Å.", "Formation energy: −2.328 eV per atom, from bcc Ba (space group Im-3m), antiferromagnetic bcc Cr (space group Im-3m) and O₂ molecules.", "Magnetism: no moments survive from a start with parallel spins.", "Band gap (revPBE): 2.89 eV, indirect, from the zone-boundary point k = (0.5, 0, 0.5) to Γ. The least direct gap is 2.92 eV, at a point near k = (0, 0, 0.31). Here k is in the reciprocal axes of the conventional cell."]}, "run_times": {"this_calculation": ["revPBE single point, 2 runs (24 atoms): 22 s (96 k-points) and 51 s (24 k-points, spin-polarised) on 4 vCPUs (Intel Xeon).", "revPBE relaxation (24 atoms, 24 k-points, 8 steps): 84 s on 4 vCPUs (Intel Xeon).", "revPBE single point with band energies (24 atoms, 24 k-points, bands at 58 k-points): 7 s on 16 vCPUs (AMD EPYC).", "revPBE single point with band energies (24 atoms, 24 k-points, bands at 28 k-points): 27 s on 4 vCPUs (Intel Xeon).", "Together these used 14 vCPU-minutes."]}}